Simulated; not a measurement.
{"stack_from_the_bottom_up": "Si-terminated CoSi2(111) | 4 atomic planes of Mo(110) | Si-terminated CoSi2(111)", "subject": "The electrical resistance and the adhesion of a thin crystalline layer between two conductors, as at the floor of a via in a chip's wiring.", "series": ["Conductors on both sides of 4 atomic planes of Mo(110) (what changes is the conductor, and with it the match of the lattices)", "Liners between two crystals of Si-terminated CoSi2(111) (what changes is the liner, which is one sheet, a film of about 1 nm, or a few such films)"], "method": {"structure": "Plane-wave PAW r²SCAN in our DFT code, at 0 K, with a smooth cutoff centred on 510 eV and no spin–orbit coupling. The slab has 252 atoms and 100 Å², with vacuum beyond it and a dipole correction. Its crystals share one plane lattice, at which each bulk was relaxed along the normal. Each lead's outer planes keep that bulk's spacing, and the upper ones move as one block. The rest was relaxed with 8 k-points in the plane and 0.2 eV of Gaussian smearing, without spin.", "search": "The learned potentials PET-MAD-XS and PET-MAD proposed forms, in 540 relaxations and short anneals. Those varied each crystal's translation and twin, and the number of each lead's atoms at its face (by whole formula units), which come from or go to its bulk. 2 of 2 independent searches ended within 0.01 J/m² of PET-MAD's lowest. r²SCAN relaxed 7 forms, and the lowest that kept both leads' crystals whole is given. The faces, their terminations and orientation, and the repeat were chosen, and not searched. The interfaces were kept sharp, so mixing and reaction weren't tried.", "resistance": "Landauer transmission at zero bias between two semi-infinite perfect crystals, from plane-wave PAW DFT in our DFT code, in r²SCAN, PBEsol and LAK (the meta-GGA of Lebeda, Aschebrock and Kümmel), all on one structure. The junction's potential comes from a slab of 396 atoms, with about 15 Å or more of each crystal, k-points that span 38 Å or more, a Gaussian smearing of 0.1 eV and no search for lower electronic states. Each crystal's potential comes from a bulk run of its own. The plane waves fade out smoothly around 510 eV in r²SCAN, 390 eV in PBEsol and 570 eV in LAK. The conductance per area, G, is averaged over the electrons' energies at 300 K, with the atoms at rest, and is summed over 52 inequivalent k-points in r²SCAN, on a fixed mesh of 10×10. With G₁ and G₂ the perfect crystals' ballistic conductances, the specific resistance is 1/G − (1/G₁ + 1/G₂)/2, a formula that takes the arriving electrons' directions to be randomised. 1 fΩ m² is 10⁻¹⁵ Ω m².", "adhesion": "The work of adhesion parts two materials. A bare lead is left with a perfect, pure face, for which any atoms come from or go to its bulk, and a film stays on its other side. The stack has the same layers from both ends, so only its upper side was parted. Each half keeps the stack's plane lattice, and was shaken and relaxed by r²SCAN, with no search for reconstructions. The energies are single points with 18 k-points and 0.15 eV of smearing, extrapolated to none, each with a search for lower electronic states, which tries other magnetic orders in r²SCAN only. PBEsol and RPBE use r²SCAN's structures, scaled evenly to their own mean volume of the two leads."}, "checks_and_errors": {"resistance": "This method missed its lab check. On sharp joins of 27 pairs of elemental metals, the main method differed from the resistances measured in cold, mostly sputtered multilayers by a factor of 1.8 on average, with 16 too high, and several off by over threefold. A magnet counted by a quarter of the sum of its two spins' resistances. Without the 4 pairs that mix most in those samples the mean factor was 1.6. Where two pairs' measurements differ by over 75%, it ordered them rightly 83% of the time. Through a layer of h-BN it was many orders of magnitude under the one measurement, whose transferred sheet may not have been in clean contact. We found no usable measurement for a conducting liner, a residue or a compound's join. As a second code, SIESTA with TBtrans repeated 88 of our smaller junctions in PBEsol, on the same structures and by the same formula. Of those, 53 had a liner or residue, and 81 were drawn at random. It gave no result on 2 more. It hadn't finished 2 more. Our DFT code's whole resistance differed from SIESTA's by a median 1.9%, and by at most 17%.", "adhesion": "Works of adhesion missed our lab check, on 12 similar pairs, nearly all with Cu. Clean cells at 0 K differed from the measurements, most of which were made hot, by 99% of their size on average (10 too high).", "our_tests_of_these_stacks": "In 12 stacks, longer leads with refined k-points moved the resistance by under 4%, but by 9% through graphene. In eight, denser k-points moved the work by under 1%. Relaxing 4 Å more of each lead moved the work by up to 3%, and the resistance by up to 4% in six joins and by 5, 9 and 21% through three crystalline films. In 11 such stacks drawn at random, a search of twice the effort from another seed found a form over 0.01 J/m² lower once, by 0.08 J/m². The match matters more: Mo(001) | TiN(001) | Mo(001) had about three times the resistance and twice the adhesion with Mo[100] along TiN[110], atom for atom, as with their cube axes aligned, at 8:9 cells. ", "limits": "The film has no vacancies or grain boundaries, and its atoms are at rest, so it lacks a real film's own resistivity, and its resistance needn't rise with its thickness. A real liner is often amorphous, off its formula or oxidised. A small repeat has no widely spaced misfit dislocations, and fixes the crystals' orientation and strain."}, "layers_in_r²SCAN": {"lower CoSi2": {"crystal": "fluorite", "surface_cells": 8, "principal_strains_in_the_plane_percent": [1.6, 0.9], "strain_along_the_normal_percent": -0.9}, "Mo": {"crystal": "bcc", "surface_cells": 15, "principal_strains_in_the_plane_percent": [-1.7, -3.0], "height_from_its_lowest_atom_to_its_highest_A": 8.17, "mean_and_largest_distance_of_an_atom_from_its_crystal's_site_A": [0.13, 0.69], "least_angle_between_its_closest_rows_and_those_of_the_crystal_below_deg": 5}, "upper CoSi2": {"crystal": "fluorite", "surface_cells": 8, "principal_strains_in_the_plane_percent": [1.6, 0.9], "strain_along_the_normal_percent": -0.9, "least_angle_between_its_closest_rows_and_those_of_the_crystal_below_deg": 5, "orientation": "the lower lead's"}, "atoms_added_to_the_lower_and_the_upper_lead's_perfect_face": [0, 0]}, "resistance": {"by_method": {"r²SCAN": {"specific_resistance_fOhm_m2": 2.65, "conductance_per_fOhm_m2": 0.2576, "perfect_crystal's_ballistic_conductance_per_fOhm_m2": 0.814, "percent_of_channels_reflected": 68.4, "change_in_the_resistance_on_every_other_k_point_percent": -0.1}, "PBEsol": {"specific_resistance_fOhm_m2": 2.6, "conductance_per_fOhm_m2": 0.2623, "perfect_crystal's_ballistic_conductance_per_fOhm_m2": 0.827, "percent_of_channels_reflected": 68.3, "change_in_the_resistance_on_every_other_k_point_percent": 1.1}, "LAK": {"specific_resistance_fOhm_m2": 2.73, "conductance_per_fOhm_m2": 0.2514, "perfect_crystal's_ballistic_conductance_per_fOhm_m2": 0.804, "percent_of_channels_reflected": 68.7, "change_in_the_resistance_on_every_other_k_point_percent": -0.8}}, "range_across_methods_as_percent_of_their_mean": 4.9, "what_it_adds_to_a_via_of_10_by_10_nm_in_r²SCAN_ohm": 26.5}, "adhesion": {"Mo | upper CoSi2": {"work_of_adhesion_J_m2": {"r²SCAN": 3.64, "PBEsol": 3.85, "RPBE": 3.06}, "work_functions_of_the_parted_faces_in_r²SCAN_eV": {"lower half": 4.71, "upper half": 5.13}}}, "other_low_forms": [{"r²SCAN_energy_over_the_given_form_J_m2": 0.026, "r²SCAN_specific_resistance_fOhm_m2": 2.92}], "with_copper_for_comparison": {"Cu(111) | 4 atomic planes of Mo(110) | Cu(111)": {"specific_resistance_fOhm_m2": {"r²SCAN": 1.44, "PBEsol": 1.34, "LAK": 1.55}, "work_of_adhesion_J_m2": {"r²SCAN": 3.59, "PBEsol": 3.83, "RPBE": 2.86}}}, "bonds_and_charges_in_r²SCAN": {"lower CoSi2 | Mo": {"spacing_of_the_two_first_layers_A": 2.06, "their_ranges_of_heights_A": [0.22, 0.92], "pairs_of_the_two_materials": {"Si-Mo": {"shortest_A": 2.38, "within_3.07_A": {"per_nm2": 23.9, "mean_A": 2.67}}, "Co-Mo": {"shortest_A": 2.73, "within_3.3_A": {"per_nm2": 18.9, "mean_A": 2.94}}}, "atoms_at_the_interface": {"lower CoSi2": {"Si": {"atoms": 8, "mean_bader_charge_e": 0.18}}, "Mo": {"Mo": {"atoms": 15, "mean_bader_charge_e": 0.13}}}}, "Mo | upper CoSi2": {"spacing_of_the_two_first_layers_A": 2.06, "their_ranges_of_heights_A": [0.92, 0.22], "pairs_of_the_two_materials": {"Mo-Si": {"shortest_A": 2.38, "within_3.07_A": {"per_nm2": 23.9, "mean_A": 2.67}}, "Mo-Co": {"shortest_A": 2.73, "within_3.3_A": {"per_nm2": 18.9, "mean_A": 2.94}}}, "atoms_at_the_interface": {"Mo": {"Mo": {"atoms": 15, "mean_bader_charge_e": 0.13}}, "upper CoSi2": {"Si": {"atoms": 8, "mean_bader_charge_e": 0.18}}}}, "the leads' deeper relaxed planes": {"lower CoSi2": {"Si": {"atoms": 24, "mean_bader_charge_e": 0.54}, "Co": {"atoms": 8, "mean_bader_charge_e": -1.11}}, "upper CoSi2": {"Si": {"atoms": 24, "mean_bader_charge_e": 0.54}, "Co": {"atoms": 8, "mean_bader_charge_e": -1.1}}}, "net_bader_charge_e_per_nm2": {"lower CoSi2": -2.2, "Mo": 4.5, "upper CoSi2": -2.2}}, "structure": {"about": "The relaxed slab. Its first 48 atoms and its next 48 are perfect crystal, which the lower and the upper lead continue.", "cell_A": [[10.0732, 0.0, 0.0], [-1.5077, 9.9592, 0.0], [0.0, 0.0, 46.0]], "atoms_A": [["Si", 5.865, 9.775, 11.024], ["Si", 8.067, 3.551, 11.024], ["Si", 8.761, 7.286, 11.024], ["Si", 0.889, 1.061, 11.024], ["Si", 1.583, 4.796, 11.024], ["Si", 2.276, 8.531, 11.024], ["Si", 4.478, 2.306, 11.024], ["Si", 5.172, 6.041, 11.024], ["Co", 4.435, 8.112, 10.283], ["Co", 6.636, 1.887, 10.283], ["Co", 7.33, 5.622, 10.283], ["Co", 8.024, 9.357, 10.283], ["Co", 0.152, 3.132, 10.283], ["Co", 0.846, 6.867, 10.283], ["Co", 3.047, 0.643, 10.283], ["Co", 3.741, 4.377, 10.283], ["Si", 6.593, 7.693, 9.542], ["Si", 8.794, 1.469, 9.542], ["Si", -0.585, 5.204, 9.542], ["Si", 0.109, 8.938, 9.542], ["Si", 2.31, 2.714, 9.542], ["Si", 3.004, 6.448, 9.542], ["Si", 5.205, 0.224, 9.542], ["Si", 5.899, 3.959, 9.542], ["Si", 6.635, 1.886, 7.982], ["Si", 7.328, 5.62, 7.982], ["Si", 8.022, 9.355, 7.982], ["Si", 0.15, 3.131, 7.982], ["Si", 0.844, 6.865, 7.982], ["Si", 3.046, 0.641, 7.982], ["Si", 3.739, 4.376, 7.982], ["Si", 4.433, 8.11, 7.982], ["Co", 5.204, 0.222, 7.241], ["Co", 5.898, 3.957, 7.241], ["Co", 6.591, 7.692, 7.241], ["Co", 8.793, 1.467, 7.241], ["Co", -0.587, 5.202, 7.241], ["Co", 0.107, 8.936, 7.241], ["Co", 2.309, 2.712, 7.241], ["Co", 3.002, 6.447, 7.241], ["Si", 5.854, 9.763, 6.5], ["Si", 8.056, 3.538, 6.5], ["Si", 8.75, 7.273, 6.5], ["Si", 0.878, 1.048, 6.5], ["Si", 1.572, 4.783, 6.5], ["Si", 2.265, 8.518, 6.5], ["Si", 4.467, 2.293, 6.5], ["Si", 5.161, 6.028, 6.5], ["Si", 8.38, 0.632, 33.894], ["Si", 9.074, 4.367, 33.894], ["Si", -0.306, 8.101, 33.894], ["Si", 1.896, 1.877, 33.894], ["Si", 2.589, 5.612, 33.894], ["Si", 3.283, 9.346, 33.894], ["Si", 5.485, 3.122, 33.894], ["Si", 6.178, 6.856, 33.894], ["Co", 6.222, 1.051, 34.636], ["Co", 6.915, 4.785, 34.636], ["Co", 7.609, 8.52, 34.636], ["Co", -0.263, 2.295, 34.636], ["Co", 0.431, 6.03, 34.636], ["Co", 1.125, 9.765, 34.636], ["Co", 3.326, 3.54, 34.636], ["Co", 4.02, 7.275, 34.636], ["Si", 7.652, 2.714, 35.377], ["Si", 8.346, 6.449, 35.377], ["Si", 0.474, 0.224, 35.377], ["Si", 1.168, 3.959, 35.377], ["Si", 1.862, 7.694, 35.377], ["Si", 4.063, 1.469, 35.377], ["Si", 4.757, 5.204, 35.377], ["Si", 5.451, 8.939, 35.377], ["Si", 7.611, 8.522, 36.936], ["Si", -0.261, 2.297, 36.936], ["Si", 0.433, 6.032, 36.936], ["Si", 1.126, 9.767, 36.936], ["Si", 3.328, 3.542, 36.936], ["Si", 4.022, 7.277, 36.936], ["Si", 6.223, 1.052, 36.936], ["Si", 6.917, 4.787, 36.936], ["Co", 5.452, 8.94, 37.677], ["Co", 7.654, 2.716, 37.677], ["Co", 8.348, 6.451, 37.677], ["Co", 0.476, 0.226, 37.677], ["Co", 1.17, 3.961, 37.677], ["Co", 1.863, 7.695, 37.677], ["Co", 4.065, 1.471, 37.677], ["Co", 4.759, 5.206, 37.677], ["Si", 8.391, 0.645, 38.418], ["Si", 9.084, 4.379, 38.418], ["Si", -0.295, 8.114, 38.418], ["Si", 1.907, 1.89, 38.418], ["Si", 2.6, 5.624, 38.418], ["Si", 3.294, 9.359, 38.418], ["Si", 5.496, 3.134, 38.418], ["Si", 6.189, 6.869, 38.418], ["Mo", 9.046, 1.358, 18.927], ["Mo", 6.487, 0.673, 19.14], ["Mo", 2.494, 9.909, 19.13], ["Mo", -0.131, 9.272, 18.951], ["Mo", 7.333, 8.667, 19.203], ["Mo", 4.841, 7.969, 19.297], ["Mo", 2.262, 7.292, 19.117], ["Mo", -0.452, 6.647, 19.09], ["Mo", 6.954, 6.073, 19.27], ["Mo", 4.411, 5.34, 19.027], ["Mo", 1.737, 4.678, 18.375], ["Mo", 9.256, 4.048, 19.083], ["Mo", 6.727, 3.399, 19.093], ["Mo", 4.155, 2.7, 18.804], ["Mo", 1.574, 1.982, 18.994], ["Mo", 0.167, 0.353, 21.311], ["Mo", 6.169, 9.659, 21.442], ["Mo", 3.59, 8.986, 21.44], ["Mo", 0.982, 8.337, 21.317], ["Mo", 8.48, 7.675, 21.394], ["Mo", 5.894, 7.008, 21.501], ["Mo", 3.302, 6.329, 21.326], ["Mo", 0.72, 5.672, 21.215], ["Mo", 8.182, 5.002, 21.371], ["Mo", 5.61, 4.324, 21.323], ["Mo", 3.03, 3.677, 21.127], ["Mo", 0.439, 3.014, 21.205], ["Mo", 7.925, 2.324, 21.331], ["Mo", 5.351, 1.677, 21.299], ["Mo", 2.77, 1.01, 21.235], ["Mo", -0.165, 9.339, 23.588], ["Mo", 7.32, 8.649, 23.714], ["Mo", 4.729, 7.987, 23.791], ["Mo", 2.15, 7.339, 23.594], ["Mo", -0.421, 6.661, 23.545], ["Mo", 7.039, 5.991, 23.7], ["Mo", 4.458, 5.335, 23.59], ["Mo", 1.866, 4.657, 23.417], ["Mo", 9.354, 3.988, 23.524], ["Mo", 6.778, 3.327, 23.601], ["Mo", 4.17, 2.678, 23.481], ["Mo", 1.59, 2.006, 23.479], ["Mo", 9.1, 1.352, 23.61], ["Mo", 6.498, 0.694, 23.688], ["Mo", 3.917, 0.027, 23.623], ["Mo", 1.032, 8.262, 25.823], ["Mo", 8.577, 7.615, 25.833], ["Mo", 6.023, 6.982, 26.541], ["Mo", 3.348, 6.325, 25.888], ["Mo", 0.806, 5.591, 25.649], ["Mo", 8.212, 5.018, 25.824], ["Mo", 5.498, 4.369, 25.799], ["Mo", 2.919, 3.698, 25.621], ["Mo", 0.426, 2.996, 25.718], ["Mo", 7.891, 2.394, 25.973], ["Mo", 5.266, 1.754, 25.792], ["Mo", 2.781, 1.032, 25.782], ["Mo", 0.221, 0.345, 25.992], ["Mo", 6.186, 9.679, 25.926], ["Mo", 3.604, 8.964, 26.124], ["Si", 6.876, 4.709, 27.953], ["Si", 7.631, 8.705, 27.9], ["Si", -0.287, 2.254, 27.964], ["Si", 0.216, 6.176, 27.875], ["Si", 1.041, 9.753, 27.956], ["Si", 3.482, 3.414, 27.919], ["Si", 4.0, 7.28, 28.096], ["Si", 6.368, 1.047, 27.897], ["Co", 4.733, 5.204, 28.444], ["Co", 5.44, 8.924, 28.488], ["Co", 7.688, 2.733, 28.67], ["Co", 8.192, 6.504, 28.415], ["Co", 0.479, 0.273, 28.735], ["Co", 1.22, 4.041, 28.276], ["Co", 1.838, 7.668, 28.4], ["Co", 4.116, 1.373, 28.467], ["Si", 6.154, 6.866, 29.348], ["Si", 8.37, 0.646, 29.404], ["Si", 9.109, 4.421, 29.286], ["Si", -0.344, 8.121, 29.341], ["Si", 1.936, 1.939, 29.293], ["Si", 2.571, 5.598, 29.308], ["Si", 3.279, 9.344, 29.334], ["Si", 5.503, 3.094, 29.342], ["Si", 7.642, 2.707, 30.932], ["Si", 8.313, 6.447, 30.811], ["Si", 0.459, 0.219, 30.969], ["Si", 1.165, 3.965, 30.765], ["Si", 1.836, 7.675, 30.803], ["Si", 4.056, 1.448, 30.83], ["Si", 4.737, 5.181, 30.814], ["Si", 5.434, 8.932, 30.851], ["Co", 5.465, 3.121, 31.597], ["Co", 6.158, 6.847, 31.585], ["Co", 8.359, 0.625, 31.639], ["Co", 9.099, 4.396, 31.554], ["Co", -0.309, 8.076, 31.592], ["Co", 1.907, 1.913, 31.565], ["Co", 2.581, 5.61, 31.566], ["Co", 3.267, 9.327, 31.582], ["Si", 6.924, 4.784, 32.328], ["Si", 7.601, 8.495, 32.342], ["Si", -0.257, 2.316, 32.336], ["Si", 0.446, 6.027, 32.336], ["Si", 1.118, 9.773, 32.33], ["Si", 3.321, 3.558, 32.335], ["Si", 4.005, 7.263, 32.328], ["Si", 6.187, 1.043, 32.34], ["Si", 0.129, 2.949, 17.018], ["Si", 8.049, 9.399, 16.956], ["Si", 7.544, 5.473, 17.046], ["Si", 6.721, 1.897, 16.962], ["Si", 4.282, 8.228, 16.994], ["Si", 3.762, 4.371, 16.822], ["Si", 2.904, 0.647, 17.023], ["Si", 0.889, 6.937, 16.961], ["Co", 2.321, 2.728, 16.432], ["Co", 0.075, 8.916, 16.256], ["Co", -0.432, 5.149, 16.502], ["Co", 8.792, 1.421, 16.183], ["Co", 6.544, 7.611, 16.644], ["Co", 5.923, 3.981, 16.516], ["Co", 5.157, 0.315, 16.449], ["Co", 3.028, 6.445, 16.469], ["Si", 0.9, 1.046, 15.517], ["Si", 8.726, 7.231, 15.634], ["Si", 8.105, 3.53, 15.577], ["Si", 5.827, 9.712, 15.626], ["Si", 5.192, 6.053, 15.611], ["Si", 4.483, 2.306, 15.585], ["Si", 2.259, 8.557, 15.576], ["Si", 1.607, 4.784, 15.569], ["Si", -0.552, 5.205, 14.107], ["Si", 8.81, 1.474, 13.949], ["Si", 6.597, 7.687, 14.154], ["Si", 5.925, 3.976, 14.114], ["Si", 5.214, 0.243, 14.088], ["Si", 3.024, 6.47, 14.102], ["Si", 2.327, 2.719, 14.068], ["Si", 0.119, 8.944, 13.991], ["Co", 1.602, 4.804, 13.332], ["Co", 0.91, 1.067, 13.281], ["Co", 8.736, 7.257, 13.365], ["Co", 8.07, 3.575, 13.325], ["Co", 5.854, 9.739, 13.353], ["Co", 5.181, 6.042, 13.352], ["Co", 4.494, 2.324, 13.337], ["Co", 2.294, 8.531, 13.322], ["Si", 0.16, 3.156, 12.576], ["Si", 8.019, 9.336, 12.582], ["Si", 7.315, 5.626, 12.582], ["Si", 6.643, 1.879, 12.588], ["Si", 4.439, 8.095, 12.584], ["Si", 3.756, 4.389, 12.591], ["Si", 3.081, 0.65, 12.579], ["Si", 0.836, 6.868, 12.59]]}, "run_times": ["r²SCAN relaxation of a bulk crystal, in our DFT code, 2 runs (1 to 3 atoms): 5 s each on 8 vCPUs (AMD EPYC).", "r²SCAN relaxation of the bulk crystals on their common plane lattice, in our DFT code (3 atoms): 107 s on 16 vCPUs (AMD EPYC).", "search for the stack's forms with the learned potentials PET-MAD-XS and PET-MAD, 2 runs (252 atoms): 1,534 to 2,529 s each on 16 vCPUs (AMD EPYC, Intel Xeon).", "r²SCAN relaxation of the stack, in our DFT code, 7 runs (252 to 258 atoms): 1,320 to 7,152 s each on 32 vCPUs (AMD EPYC, AMD EPYC 9755, Intel Xeon).", "r²SCAN single point of a strained bulk crystal, in our DFT code (3 atoms): 250 s on 16 vCPUs (Intel Xeon).", "r²SCAN single point, in our DFT code, 3 runs (156 to 252 atoms): 80 to 122 s each on one H100.", "r²SCAN relaxation of one of the parted halves, in our DFT code (156 atoms): 547 s on 32 vCPUs (AMD EPYC).", "PBEsol relaxation of a bulk crystal, in our DFT code (3 atoms): 8 s on 8 vCPUs (AMD EPYC).", "PBEsol single point, in our DFT code, 2 runs (156 to 252 atoms): 47 to 83 s each on one H100.", "RPBE relaxation of a bulk crystal, in our DFT code (3 atoms): 11 s on 8 vCPUs (AMD EPYC).", "RPBE single point, in our DFT code, 2 runs (156 to 252 atoms): 50 to 74 s each on one H100.", "r²SCAN relaxation of one of the parted halves, in our DFT code (96 atoms): 236 s on 16 vCPUs (Intel Xeon).", "r²SCAN single point, in our DFT code (96 atoms): 1,432 s on 16 vCPUs (Intel Xeon).", "PBEsol single point, in our DFT code (96 atoms): 527 s on 16 vCPUs (Intel Xeon).", "RPBE single point, in our DFT code (96 atoms): 1,078 s on 16 vCPUs (AMD EPYC).", "r²SCAN transmission in our DFT code, 2 runs (396 atoms): 183 to 187 s each on one H100.", "PBEsol transmission in our DFT code (396 atoms): 157 s on one H100.", "LAK transmission in our DFT code (396 atoms): 219 s on one H100."]}